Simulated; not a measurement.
{"formula": "Ca4Ni3C5", "space_group": "C2/m", "property": "Seebeck coefficient against doping and temperature", "of": {"carriers": "holes"}, "method": {"name": "Boltzmann equation at a constant relaxation time, on r²SCAN's bands with spin–orbit coupling", "program": "The DFT code and BoltzTraP2 26.3.1", "known_error": "In our tests on six undoped semimetals at 300 K, it had the wrong sign in four, and missed the measured coefficients by 9 to 177 μV/K. In later tests with the DFT code on ScAs and WSi₂, whose bands overlap by over 1 eV, it had the right signs, and missed their small coefficients by up to 7 μV/K. Our only test on a doped crystal whose bands overlap by over 0.1 eV in r²SCAN was Cu₃SbSe₄, which is really a semiconductor, and there it missed measured coefficients by up to 340 μV/K. Our checks add no k-points between the lines that a note describes, so a value can occasionally be off by several times what they show, above all where many bands cross near an edge, as in a supercell."}, "notes": ["Each mass is that of one parabolic band with as many holes and the same conductivity or Seebeck coefficient. Those are of the holes alone, and count the undoped crystal's own among them.", "The values without an axis are for grains of all orientations side by side. In so low a symmetry the axes are the conductivity's principal ones, which are found anew at each doping and temperature.", "While one sign of carrier conducts, the coefficient depends on how the relaxation time changes with energy, and not on its length. The second set of values has scattering in proportion to the density of states, which in doped crystals missed measurements by more, nearly always falling short, and sometimes had the wrong sign. Among undoped semimetals it had the measured sign in CoSi, NbP, NbAs, TaAs and ScAs, but on r²SCAN's bands not in Fe₂VAl.", "Doping only moves the Fermi level in the static crystal's bands, which is crude at 10²¹ per cm³. Phonon drag and polarons are left out, and whether the crystal can be so doped or so heated isn't calculated."], "caution": "Some of these results are doubtful; see the notes after them.", "structure": {"cell": {"a": 11.049, "b": 3.744, "c": 9.743, "beta": 112.56}, "sites": [["Ca", "4i", 0.1001, 0, 0.3983], ["Ca", "4i", 0.2555, 0, 0.8368], ["Ni", "2a", 0, 0, 0], ["Ni", "4i", 0.4589, 0, 0.163], ["C", "2b", 0, 0.5, 0], ["C", "4i", 0.3277, 0, 0.3888], ["C", "4i", 0.3983, 0, 0.3095]], "relaxed_in": "r²SCAN", "starting_structure": "a calculated one from the Materials Project"}, "values": {"net_doping_per_cm3": [1e+18, 1e+19, 1e+20, 1e+21], "seebeck_coefficient_microvolt_per_K": {"300 K": [-4, -4, -4, -6], "600 K": [-12, -12, -12, -13], "900 K": [-22, -22, -22, -20]}, "seebeck_coefficient_with_scattering_by_density_of_states_microvolt_per_K": {"300 K": [-16, -16, -13, 15], "600 K": [-18, -17, -15, 8], "900 K": [-14, -14, -12, 2]}, "seebeck_coefficient_by_axis_microvolt_per_K": {"best conducting": {"300 K": [-27, -28, -29, 29], "600 K": [-51, -51, -52, 48], "900 K": [-70, -70, -72, 61]}, "second": {"300 K": [50, 50, 48, -38], "600 K": [75, 75, 72, -69], "900 K": [84, 83, 82, -90]}, "third": {"300 K": [-29, -29, -30, -39], "600 K": [-56, -56, -57, -72], "900 K": [-78, -78, -80, -96]}}, "conductivity_over_relaxation_time_1e18_per_ohm_m_s": {"300 K": [54, 54, 54, 52], "600 K": [55, 55, 54, 51], "900 K": [55, 55, 55, 51]}, "conductivity_over_relaxation_time_by_axis_1e18_per_ohm_m_s": {"best conducting": {"300 K": [94, 94, 92, 75], "600 K": [94, 93, 91, 73], "900 K": [93, 93, 91, 72]}, "second": {"300 K": [50, 50, 53, 68], "600 K": [51, 51, 53, 67], "900 K": [53, 53, 55, 67]}, "third": {"300 K": [19, 19, 18, 14], "600 K": [19, 19, 19, 14], "900 K": [20, 20, 19, 14]}}, "undoped_seebeck_coefficient_microvolt_per_K": {"300 K": -4, "600 K": -12, "900 K": -22}, "undoped_seebeck_coefficient_with_scattering_by_density_of_states_microvolt_per_K": {"300 K": -16, "600 K": -18, "900 K": -14}, "undoped_seebeck_coefficient_by_axis_microvolt_per_K": {"best conducting": {"300 K": -27, "600 K": -51, "900 K": -70}, "second": {"300 K": 50, "600 K": 75, "900 K": 84}, "third": {"300 K": -29, "600 K": -56, "900 K": -78}}, "undoped_conductivity_over_relaxation_time_1e18_per_ohm_m_s": {"300 K": 54, "600 K": 55, "900 K": 55}, "undoped_conductivity_over_relaxation_time_by_axis_1e18_per_ohm_m_s": {"best conducting": {"300 K": 94, "600 K": 94, "900 K": 93}, "second": {"300 K": 50, "600 K": 51, "900 K": 53}, "third": {"300 K": 19, "600 K": 19, "900 K": 20}}, "undoped_carriers_of_each_sign_per_cm3": {"300 K": 9.1e+20, "600 K": 9.7e+20, "900 K": 1.1e+21}, "fermi_level_below_the_valence_band_top_eV": {"300 K": [0.18, 0.18, 0.19, 0.26], "600 K": [0.18, 0.18, 0.19, 0.26], "900 K": [0.18, 0.18, 0.19, 0.27]}, "conductivity_mass_in_electron_masses": {"300 K": [1.4, 1.4, 1.4, 1.7], "600 K": [1.5, 1.5, 1.5, 1.8], "900 K": [1.6, 1.6, 1.7, 1.9]}, "seebeck_mass_in_electron_masses": {"300 K": [1.5, 1.5, 1.4, 1.2], "600 K": [1.3, 1.3, 1.3, 1.1], "900 K": [1.2, 1.2, 1.2, 1.0]}, "overlap_of_these_bands_eV": 0.51}, "ground_state": {"method": "r²SCAN", "program": "dft", "energy_above_hull_meV_per_atom": 0, "magnetic_order": "none"}, "notes_on_the_results": {"notes": ["The undoped crystal's own electrons and holes change the coefficient by 10 μV/K or more up to 10²¹ per cm³ at 300 K, up to 10²¹ at 600 K and up to 10²¹ at 900 K, and the second set's often at heavier doping and lower temperature too. Those values, of which some even have their sign reversed, hang on the overlap, and on giving electrons and holes the same relaxation time. r²SCAN can close a real gap. HSE06 gives these bands no gap.", "The bands have an overlap of 0.51 eV, against an overlap of 0.52 eV without spin–orbit coupling. A narrow gap or an overlap can change much with the method, and these results with it.", "Within 0.3 eV of their top, the valence bands have maxima at a point near k = (0, 0.46, 0.5) (2 valleys). Here k is in the reciprocal axes of the conventional cell. Valleys with a barrier of under 15 meV between them count as one. Where two bands cross, the interpolation can make the crossing look like a valley.", "The sums count the calculated bands' states within 1.2 eV of the band edges, with BoltzTraP2's limit on the Fermi function's argument (fd._FD_XMAX) set to 60. For the second set, our script finds the mean squared velocity at each energy in bins of 0.005 meV, on up to eight randomly shifted k-meshes.", "BoltzTraP2 interpolated the bands from 3,269 k-points that symmetry leaves distinct, and misses further points near the edges by about 1 meV. The crystal's lattice planes lie up to 9.0 Å apart, so each k-point near a band edge was put on a line of 16 across the zone, at right angles to those planes. As a check, the sums were repeated with lines of half as many, and with a Fourier series that is smoother from one line to the next, and on a coarser mesh of the interpolated bands, each time with other random shifts. That changes the given tables of Seebeck coefficients and conductivities by 1% or less, with a coefficient's size taken as at least 86 μV/K and at most 500.", "If the real crystal has a gap, even HSE06 may leave it too narrow or closed, since the structure was relaxed without one, which can move the bonds that set it.", "The undoped values hang on the overlap, and the coefficient above all on the assumption that electrons and holes have the same relaxation time.", "No doping that was calculated gives the coefficient the carriers' own sign, so they have no power factor."]}, "run_times": {"this_property": ["r²SCAN+SOC single point with band energies, 3 runs (12 atoms, 288 k-points): from 32 s (bands at 61 k-points) to 76 s (bands at 296 k-points) on 16 vCPUs (AMD EPYC), summing to 2.8 min.", "r²SCAN+SOC single point with band energies, 11 runs (12 atoms, 288 k-points): from 66 s to 6.5 min (both of those: bands at 245 k-points) on 16 vCPUs (Intel Xeon), summing to 33 min.", "BoltzTraP2, band interpolation and Boltzmann transport, 4 runs (12 atoms, 10 bands): from 27 s (1,640 irreducible k-points) to 95 s (3,269 irreducible k-points) on 4 vCPUs (AMD EPYC), summing to 3.9 min.", "BoltzTraP2, band interpolation and search for valleys (12 atoms, 10 bands, 581 irreducible k-points): 4 s on 4 vCPUs (Intel Xeon).", "Together these used 9.8 vCPU-hours."]}}